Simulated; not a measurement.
{"formula": "Ca2Pd4AuSn3", "space_group": "P-4m2", "property": "electric field gradients and quadrupole couplings", "method": {"name": "r²SCAN", "program": "dft", "known_error": "In our tests on 74 crystals, 83 quadrupole couplings of various elements lay typically 10% from the measured ones, and within 25% four times in five, though small ones can be far off."}, "notes": ["Spin–orbit coupling is left out, which can move the gradients at and beside Au and Sn. In our tests it moved some heavy elements' by next to nothing, and Bi's in Bi₂Se₃ by over half."], "caution": "Some of these results are doubtful; see the notes after them.", "structure": {"cell": {"a": 4.267, "c": 11.799}, "sites": [["Ca", "2g", 0, 0.5, 0.2661], ["Pd", "1a", 0, 0, 0], ["Pd", "1b", 0.5, 0.5, 0], ["Pd", "2g", 0, 0.5, 0.6486], ["Au", "1c", 0.5, 0.5, 0.5], ["Sn", "1d", 0, 0, 0.5], ["Sn", "2g", 0, 0.5, 0.8672]], "relaxed_in": "r²SCAN", "starting_structure": "a calculated one from the Alexandria database"}, "values": {"sites": null}, "ground_state": {"method": "r²SCAN", "program": "dft", "energy_above_hull_meV_per_atom": 63, "magnetic_order": "none"}, "notes_on_the_results": {"notes": ["The gradients are for atoms at rest. Vzz is the tensor's principal value of largest size, in 10²¹ V/m², and η its asymmetry. C_Q is the size of eQVzz/h, for ¹⁹⁷Au, which has spin 3/2 and Q = +547 mb (Stone, IAEA, INDC(NDS)-0833, 2021). A site's number counts its element's sites in the structure's order. None is given as a value, since a gradient at Au didn't settle.", "The gradient at Au didn't settle, since its Vzz of about −0.40 changes by 0.59 on a coarser mesh of k-points.", "Vzz at other sites: Ca +1.60, Pd1 +2.49, Pd2 +2.43, Pd3 −3.56, Sn1 −13.9, Sn2 −9.72.", "At another element's site that isn't called unsure, a coarser mesh of k-points may change the gradient by up to a quarter, or by 0.04 × 10²¹ V/m² where it is small."]}, "run_times": {"this_property": ["r²SCAN single point with electric field gradients (10 atoms, 1,960 k-points, 800 eV cutoff): 89 s on 16 vCPUs (AMD EPYC).", "r²SCAN single point with electric field gradients (10 atoms, 864 k-points, 800 eV cutoff): 3.2 min on 4 vCPUs (Intel Xeon).", "Together these used 37 vCPU-minutes."]}}